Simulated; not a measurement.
{"formula": "Sr3ZnGa", "space_group": "Cmcm", "property": "electric field gradients and quadrupole couplings", "method": {"name": "r²SCAN+rVV10", "program": "dft", "known_error": "In our tests on 74 crystals, 83 quadrupole couplings of various elements lay typically 10% from the measured ones, and within 25% four times in five, though small ones can be far off."}, "notes": ["The gradients are for atoms at rest. Vzz is the tensor's principal value of largest size. A coupling is the size of eQVzz/h, for the isotope's tabulated quadrupole moment Q (Stone, IAEA, INDC(NDS)-0833, 2021). A site's number counts its element's sites in the structure's order."], "caution": "Some of these results are doubtful; see the notes after them.", "structure": {"cell": {"a": 5.529, "b": 21.927, "c": 5.525}, "sites": [["Sr", "4c", 0, 0.0789, 0.25], ["Sr", "4c", 0, 0.2494, 0.25], ["Sr", "4c", 0, 0.4199, 0.25], ["Zn", "4c", 0, 0.6629, 0.25], ["Ga", "4c", 0, 0.839, 0.25]], "relaxed_in": "r²SCAN+rVV10", "starting_structure": "a calculated one from the Alexandria database"}, "values": {"sites": {"Sr1": {"Vzz_1e21_V_per_m2": -2.07, "asymmetry": 0.19, "isotope": "87Sr", "quadrupole_coupling_size_MHz": 15.2, "highest_NQR_line_MHz": 2.53}, "Sr2": {"Vzz_1e21_V_per_m2": 1.79, "asymmetry": 0.02, "isotope": "87Sr", "quadrupole_coupling_size_MHz": 13.2, "highest_NQR_line_MHz": 2.2}, "Sr3": {"Vzz_1e21_V_per_m2": 1.7, "asymmetry": 0.85, "isotope": "87Sr", "quadrupole_coupling_size_MHz": 12.5, "highest_NQR_line_MHz": 1.96}, "Zn": {"Vzz_1e21_V_per_m2": -0.37, "asymmetry": 0.1, "isotope": "67Zn", "quadrupole_coupling_size_MHz": 1.08, "highest_NQR_line_MHz": 0.324}, "Ga": {"Vzz_1e21_V_per_m2": 0.99, "asymmetry": 0.39, "Vzz_axis": "along b", "isotope": "69Ga", "quadrupole_coupling_size_MHz": 4.1, "highest_NQR_line_MHz": 2.1}}}, "ground_state": {"method": "r²SCAN+rVV10", "program": "dft", "energy_above_hull_meV_per_atom": 23, "magnetic_order": "none"}, "notes_on_the_results": {"notes": ["By Löwdin's projections, Ga's p orbital along the axis of Vzz holds 0.84 electrons, and the two across it 0.83 each on average. These counts move charge from anions to cations, so they compare only between sites with like neighbours, and to about 0.03 electron. In our tests an imbalance of under 0.2 electron followed the gradient poorly.", "At Sr1, Sr2, Sr3 and Zn, a coarser mesh of k-points may change the gradient by up to a quarter, or by 0.04 × 10²¹ V/m² where it is small.", "Where the asymmetry is near 1, Vzz's sign and axis say little."]}, "run_times": {"this_property": ["r²SCAN+rVV10 single point with electric field gradients, 2 runs (10 atoms): 21 s (512 k-points) and 32 s (1,200 k-points) on 16 vCPUs (AMD EPYC).", "r²SCAN+rVV10 single point (10 atoms, 270 k-points): 16 s on 16 vCPUs (AMD EPYC).", "Together these used 18 vCPU-minutes."]}}